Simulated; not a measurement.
{"film": "amorphous In–Ga oxide (In:Ga = 1:1)", "defect": "one H in an oxygen vacancy", "method": "Plane-wave PAW DFT in VASP 6.6.1, with the potentials In_d, Ga_d_GW, Zn, O and H, at 450 eV, in a periodic amorphous cell of about 72 metal atoms, made self-consistent at the one k-point (¼, ¼, ¼). Each run begins with a rough one in PBEsol, which in a charged cell gives a BRMIX warning, as it starts from neutral atoms. Every run is a single point at a structure that r²SCAN relaxed in our DFT code, in a cell that a learned potential had quenched. A defect's structure is a minimum from a search about one site. It needn't be the lowest there, nor its charge the stable one. The cell has one defect for about 100 O, and a uniform background cancels any charge. Its O are matched to the perfect film's by the least movement, which also names any vacant site, and a distance from the defect is from the nearest of that site and its H. r²SCAN and LAK are meta-GGAs, and HSE06 is a screened hybrid. A quadrupole coupling, as NMR sees it, is C_Q = eQV_zz/h, where V_zz is the largest principal value in size of the electric field gradient at the nucleus, with the atoms at rest and no spin. η is that tensor's asymmetry, from 0 to 1, and near 1 the sign of C_Q means little. Q is 2.85783 for ²H, −25.58 for ¹⁷O, 772 for ¹¹⁵In, 107 for ⁷¹Ga and 122 for ⁶⁷Zn, in mb (Pyykkö, Mol. Phys. 116, 1328, 2018), the last good to 8%. The cores are frozen, so their polarisation is left out. The atoms described are any H, any hydroxyl's O, the nearest metal to any H on metal and, where electrons are trapped, the nearby metal or pair of metals whose spheres gain most s electrons in r²SCAN. Beside an H, those must also match the metals that hold the electrons in our DFT code. If that leaves no O or no metal, the most changed one is added, which is that within 4 Å whose 1s level the defect moves most, up or down. In, Ga and Zn count as bonded to O within 2.65, 2.35 and 2.5 Å, and to H within 2.45, 2.2 and 2.25, and H to O within 1.3.", "film's_making": "The film is modelled by 8 cubic, periodic and stoichiometric cells of 180 atoms, with no surface and no hydrogen of their own. A learned potential cooled each from a melt, at 10 K/ps from 1,900 to 700 K, at no pressure. r²SCAN relaxed the cells to zero pressure, though a cube keeps a shear stress of about 1 GPa, and aged them: it put a vacancy (neutral, and +2) or a proton at each O, or a hydride beside each metal atom, relaxed, undid that and relaxed again, and kept any form that was over 0.04 eV lower with no O–O or metal–metal bond. A wider search can still find lower ones. A sputtered or ALD film isn't made so, and its structure may differ.", "known_errors": "Against PySCF's r²SCAN with all electrons in 11 small molecules, the gradients at In, Ga and Zn were on average 10 to 12% too small with the usual potentials, and 2 to 4% with semicore ones, which free the next s and p shells. With either they were about 4% too small at O, and 3% too large at H. In four cells of amorphous InGaZnO₄, semicore potentials raised In's by 10%, Ga's by 9% and Zn's by 4%. No value here is corrected for that. In five defects' cells with the usual potentials, a cutoff of 600 eV or four k-points moved an element's in r²SCAN by under 1% on average. No larger cell was tried, and no second code has repeated a film.", "lab_check": "Against seven measured couplings of Zn, Ga and O in crystalline oxides and hydroxides, r²SCAN's median miss was 20%, which misses our bar of 15%, LAK's 20% and HSE06's 18%. r²SCAN's were 20 to 26% too small at three Ga, 43% at the one Zn, and up to 17% too large at three O. With semicore potentials, which we tried afterwards, its median miss was 18%. We found none at In or H, or in a film.", "series": "Quadrupole couplings: single H atoms in oxygen vacancies in amorphous In–Ga oxide (In:Ga = 1:1)", "cell": {"name": "cell 5, site 122", "atoms_with_no_defect": "In36 Ga36 O108", "side_Å": 13.21, "film's_density_g/cm³": 6.02}, "charge": "+1", "hydrogen_is": "H on metal", "metals_about_the_vacant_site_in_the_perfect_film": "In2Ga2", "atoms_within_4_Å_of_the_defect_or_described_below,_by_their_numbers_in_this_cell,_xyz_in_Å": "the vacant site: -0.43 0.16 -0.08; H 179: 0.00 0.00 0.00; In 32: 1.57 0.62 0.77; Ga 45: -0.13 -1.11 -1.75; O 84: -1.49 0.12 -2.19; Ga 66: -1.90 1.70 -1.16; O 152: 0.32 -2.55 -0.55; O 95: 1.44 -0.44 -2.42; O 86: -0.92 2.97 -0.23; O 125: 1.97 1.95 -0.83; In 25: -2.60 0.46 1.84; O 76: -1.03 1.67 2.41; O 154: 2.80 -1.10 0.36; O 81: -3.14 1.56 0.20; O 116: -2.00 -1.50 2.02; O 87: 1.44 0.01 2.91; In 15: -1.30 -3.01 0.83; Ga 64: 1.99 -2.74 0.52; Ga 42: 1.94 1.34 -2.52; O 88: 0.66 -2.82 2.01; O 161: -2.80 -2.74 -0.71; Ga 38: 0.69 -1.61 3.45; O 137: -0.65 -2.63 -2.83; O 112: 2.81 2.08 1.84", "about_this_form": ["This form is a minimum in r²SCAN, but not in HSE06. Relaxing it in HSE06 in our DFT code led to another structure, with a move of 0.6 Å and a formation energy about 0.1 eV lower. All values here, HSE06's included, are at r²SCAN's structure."], "nuclei": [{"nucleus": "²H of atom 179", "is": "an H on metal", "neighbours_(and_how_many_O_each_metal_has)": "In at 1.85 Å (4 O), Ga at 2.07 Å (4 O); nearest O at 2.63 and 2.65 Å", "C_Q_MHz": {"r²SCAN": 0.044, "LAK": 0.046, "HSE06": 0.046}, "η": {"r²SCAN": 0.26, "LAK": 0.25, "HSE06": 0.27}}, {"nucleus": "¹⁷O of atom 84", "is": "the most changed O within 4 Å", "neighbours_(and_how_many_O_each_metal_has)": "Ga at 1.88 Å (4 O), Ga at 1.93 Å (4 O), Ga at 1.95 Å (4 O)", "from_the_defect_Å": 2.36, "in_the_perfect_film": "Ga at 1.84 Å (4 O), Ga at 1.87 Å (5 O), Ga at 2.01 Å (5 O)", "moved_from_there_Å": 0.19, "in_the_perfect_film_in_r²SCAN": {"C_Q_MHz": 5.14, "η": 0.65}, "C_Q_MHz": {"r²SCAN": 6.69, "LAK": 6.25, "HSE06": 6.94}, "η": {"r²SCAN": 0.25, "LAK": 0.27, "HSE06": 0.24}}, {"nucleus": "¹¹⁵In of atom 32", "is": "the nearest metal to an H on metal", "neighbours": "O at 2.12, 2.15, 2.20 and 2.23 Å; H at 1.85 Å; nearest metal In at 3.30 Å", "from_the_defect_Å": 1.85, "in_the_perfect_film": "O at 2.11, 2.16, 2.18, 2.18 and 2.18 Å; nearest metal In at 3.28 Å", "moved_from_there_Å": 0.07, "in_the_perfect_film_in_r²SCAN": {"C_Q_MHz": 205, "η": 0.29}, "C_Q_MHz": {"r²SCAN": 211, "LAK": 209, "HSE06": 222}, "η": {"r²SCAN": 0.49, "LAK": 0.5, "HSE06": 0.48}}], "other_atoms_within_4_Å": {"columns": "the atom (and its neighbours), its distance from the defect in Å, C_Q in MHz in the perfect film in r²SCAN, the same here in r²SCAN, LAK and HSE06, and η here in r²SCAN", "rows": ["Ga 45 (4 O and 1 H, was 5 O) 2.07 -11.4 17.4 17.6 18.1 0.38", "Ga 66 (4 O, was 5 O) 2.39 14.3 13.4 13.4 13.7 0.84", "O 152 (InGa3) 2.63 1.73 2.34 2.21 2.43 0.43", "O 95 (InGa2) 2.85 5.75 5.87 5.47 6.13 0.75", "O 86 (In2Ga) 2.86 4.15 5.32 5.06 5.46 0.91", "O 125 (In2Ga) 2.90 5.61 5.82 5.40 6.07 0.40", "In 25 (5 O) 2.91 -292 -214 -213 -227 0.99", "O 76 (In3) 2.97 4.49 4.10 3.68 4.39 0.57", "O 154 (In2Ga) 3.03 6.48 6.41 5.97 6.67 0.15", "O 81 (InGa2) 3.07 4.10 5.10 4.79 5.29 0.21", "O 116 (In3) 3.11 3.30 4.35 4.04 4.59 0.73", "O 87 (In3Ga) 3.25 3.75 2.72 2.57 2.83 0.50", "In 15 (5 O) 3.39 -100 -121 -121 -129 0.54", "Ga 64 (5 O) 3.43 7.7 7.2 7.2 7.6 0.33", "Ga 42 (4 O) 3.45 -20.7 -20.2 -20.3 -21.2 0.64", "O 88 (In2Ga2) 3.53 -3.17 -3.39 -3.31 -3.42 0.42", "O 161 (In2Ga) 3.80 5.44 5.61 5.16 5.91 0.23", "Ga 38 (4 O) 3.87 22.7 -19.8 -19.7 -20.7 0.94", "O 137 (Ga3) 3.91 4.59 4.84 4.54 4.96 0.16", "O 112 (In3Ga) 3.95 2.20 -2.26 -2.18 -2.29 0.56"]}, "run_times": ["r²SCAN ground state, with core levels and field gradients, in VASP, 2 runs (180 atoms): 452 to 792 s each on 16 vCPUs (Intel Xeon).", "LAK ground state, with core levels and field gradients, in VASP (180 atoms): 906 s on 16 vCPUs (AMD EPYC).", "HSE06 ground state, with core levels and field gradients, in VASP (180 atoms): 4,472 s on 16 vCPUs (AMD EPYC)."]}